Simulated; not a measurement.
{"formula": "MgHf2Pd2", "space_group": "P4/mbm", "property": "relaxed structure and formation energy", "method": {"name": "r²SCAN", "program": "dft", "known_error": "On alloys and other crystals with few anions or none in our tests, it missed measured formation enthalpies by 0.05 eV per atom and volumes by 1.5% on average. Its competing phases and elements may have used any of our builds. Put on one zero, their energies agreed within 0.13 meV per atom in nine of ten, but about one magnetic run in fifty ended in another state."}, "notes": ["A learned potential took the relaxation's first steps, and DFT finished it. No distortion of lower symmetry was looked for, except any that an order of spins or orbitals brings, so the crystal may be unstable against one.", "The values with spin–orbit coupling rest on a further run, with no atom moved. All the others leave it out.", "The hull is built from a list of measured and predicted phases of these elements, in the same method. Most of those were relaxed by a learned potential and then loosely by DFT, which in a few left the potential's cell as it was.", "In our tests the cohesive energies of 22 transition metals missed by 0.4 eV per atom on average, and a compound carries its elements' errors in proportion.", "The states at the Fermi level are averaged over about 0.1 eV.", "The formation energy is relative to hcp Mg, hcp Hf and fcc Pd (ferromagnetic in r²SCAN, unlike the real metal; the moments lower that metal by about 10 meV per Pd atom).", "Our list of phases has no other structure of this formula, so none was compared."], "structure": {"cell": {"a": 7.593, "c": 3.284}, "sites": [["Mg", "2a", 0, 0, 0], ["Hf", "4h", 0.1657, 0.6657, 0.5], ["Pd", "4g", 0.3694, 0.8694, 0]], "relaxed_in": "r²SCAN", "before_relaxation": {"source": "a calculated one from the Alexandria database", "space_group": "P4/mbm", "cell": {"a": 7.62, "c": 3.304}, "sites": [["Mg", "2a", 0, 0, 0], ["Hf", "4h", 0.1664, 0.6664, 0.5], ["Pd", "4g", 0.3692, 0.8692, 0]]}}, "values": {"formation_energy_eV_per_atom": -0.565, "energy_above_hull_meV_per_atom": 36, "cohesive_energy_eV_per_atom": 5.09, "band_gap_eV": 0.0, "states_at_fermi_level_per_eV_per_atom": 0.6, "unenhanced_sommerfeld_coefficient_mJ_per_K2_per_mol_of_atoms": 1.41, "density_g_per_cm3": 10.42, "volume_Å3_per_atom": 18.94, "magnetic_order": "none", "formation_energy_with_spin_orbit_eV_per_atom": -0.565, "band_gap_with_spin_orbit_eV": 0.0, "states_at_fermi_level_with_spin_orbit_per_eV_per_atom": 0.61, "dimensions_of_bonding": 3, "is_polar": false, "nearest_neighbours_Å": {"Hf–Pd": 2.74, "Mg–Pd": 2.98}, "neighbours": {"Mg": "4 Pd at 2.98 Å, 8 Hf at 3.27 Å and 2 Mg at 3.28 Å", "Hf": "6 Pd (2 at 2.74 and 4 at 2.80 Å), 4 Mg at 3.27 Å and 3 Hf (2 at 3.28 and 1 at 3.56 Å)", "Pd": "6 Hf (2 at 2.74 and 4 at 2.80 Å), 1 Pd at 2.81 Å and 2 Mg at 2.98 Å"}, "lowest_mixture_of_other_formulas": [{"formula": "Hf2Pd", "space_group": "I4/mmm", "share_of_atoms": 0.4, "formation_energy_eV_per_atom": -0.514, "structure_is_from": "the Materials Project"}, {"formula": "Mg2HfPd3", "space_group": "Cmmm", "share_of_atoms": 0.4, "formation_energy_eV_per_atom": -0.72, "structure_is_by_analogy": true}, {"formula": "MgHfPd", "space_group": "P4/nmm", "share_of_atoms": 0.2, "formation_energy_eV_per_atom": -0.537, "structure_is_from": "Alexandria"}], "energy_above_that_mixture_meV_per_atom": 36}, "notes_on_the_results": {"notes": ["No lower state came from starting with parallel or opposed spins."]}, "run_times": {"relaxation_and_ground_state": ["The learned potential PET-MAD, first guess at the structure, which DFT may not use (10 atoms): 14 s on 4 vCPUs (AMD EPYC).", "r²SCAN single point, 8 runs (10 atoms): from 16 s (192 k-points, light settings) to 66 s (192 k-points, spin-polarised, light settings) on 4 vCPUs (Intel Xeon), summing to 4.0 min.", "r²SCAN single point, 3 runs (20 atoms, 96 k-points, spin-polarised, light settings): 9 to 17 s each on 16 vCPUs, summing to 37 s.", "r²SCAN relaxation (10 atoms, 192 k-points, 5 steps): 38 s on 4 vCPUs (Intel Xeon).", "r²SCAN single point with band energies (10 atoms, 224 k-points, bands at 138 k-points): 11 s on 16 vCPUs (AMD EPYC).", "r²SCAN single point with density of states (10 atoms, 108 k-points, 864-point k-mesh for the density of states): 44 s on 4 vCPUs (Intel Xeon).", "r²SCAN+SOC single point with density of states (10 atoms, 108 k-points, 864-point k-mesh for the density of states): 48 s on 16 vCPUs (Intel Xeon).", "Together these used 48 vCPU-minutes."]}}